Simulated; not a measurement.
{"formula": "Mg2MnTe3", "space_group": "Cc", "property": "phonon spectrum", "method": {"name": "harmonic phonons by finite displacements in r²SCAN+rVV10", "program": "The DFT code for the forces and phonopy 4.13 for the dynamical matrices, with our own scripts for the force constants, their interpolation and the sums", "known_error": "In our tests of r²SCAN on magnetic insulators, mostly with a U, the highest optical frequency at Γ, without any longitudinal shift, was typically 1% from the measured one and at worst 35% (17 crystals), and the entropy, which lacks the spins' part, up to 22% too low (4). Those tests had phonopy's usual interpolation, and not this one, which hasn't been tested against measurement. It's least sure for the softest sound waves, which it can make too stiff or too soft, and so for the displacements, above all in layers, chains or molecules."}, "notes": ["The force constants are from frozen waves at 8 distinct wavevectors, on a superlattice that is at least 15 Å across.", "Its magnetic state has less symmetry than its space group, as has any distortion that comes with it, which can split modes, and where it makes two kinds of one named point, the softer is listed.", "The LO–TO splitting is from Born charges and ε∞ found by perturbation theory with PBEsol+U, on the crystal as relaxed in PBEsol+U, with a U of 3.9 eV on Mn, so the longitudinal modes and the highest frequency are less sure than the rest.", "The optical frequencies at Γ are without the shift of the longitudinal modes.", "The sums over the modes are given whether or not the crystal survives to each temperature, and leave out anharmonicity, thermal expansion and the spins' part.", "An instability between the calculated wavevectors could be missed, as could a weak one to a uniform strain.", "The Debye temperature is that of a Debye spectrum with the same mean frequency, and can lie far from the usual one, which rests on the sound waves.", "Wavevectors q are in the reciprocal axes of the conventional cell. After ≡ comes the shortest equivalent one.", "The values leave out spin–orbit coupling.", "The remaining notes are on the crystal's structure and ground state.", "Without a U, the gap in r²SCAN+rVV10 of a compound with moments on an open d shell can be several times too narrow.", "With spin–orbit coupling a gap in r²SCAN+rVV10 is usually too narrow, so it needn't be nearer the real one than the gap without.", "r²SCAN+rVV10 can choose the wrong magnetic order, or give one to a crystal that really has none."], "caution": "The crystal's structure or ground state is in some doubt; see the notes after the results.", "values": {"has_imaginary_modes": false, "highest_frequency_cm-1": 279, "optical_frequencies_at_gamma_cm-1": [38, 38, 49, 50, 56, 56, 71, 71, 75, 75, 113, 113, 116, 116, 121, 185, 186, 186, 187, 188, 189, 238, 238, 238, 239, 241, 243, 243, 245, 252, 255, 258, 266], "highest_longitudinal_frequency_at_gamma_cm-1": 278, "frequencies_at_zone_boundary_cm-1": {"q = (0, 0, 1/2)": [30, 30, 30, 30, 51, 51, 53, 53, 72, 72, 74, 74, 82, 82, 113, 113, 117, 117, 185, 185, 188, 188, 191, 191, 237, 237, 239, 239, 242, 242, 246, 246, 258, 258, 272, 272], "q = (1, 0, 0) ≡ (0, 1, 0)": [31, 32, 38, 38, 48, 48, 52, 53, 56, 56, 71, 71, 80, 81, 114, 115, 118, 125, 185, 187, 188, 188, 190, 192, 236, 237, 239, 239, 241, 242, 247, 251, 261, 265, 271, 275], "q = (1/2, 1/2, 0)": [35, 36, 45, 46, 48, 49, 54, 56, 64, 66, 69, 70, 83, 86, 111, 111, 113, 117, 186, 186, 187, 188, 189, 193, 235, 237, 238, 240, 240, 242, 249, 253, 256, 260, 264, 279], "q = (1/2, 1/2, 1/2)": [38, 38, 41, 42, 47, 48, 51, 52, 53, 53, 63, 63, 90, 93, 106, 107, 119, 124, 186, 186, 188, 189, 191, 192, 235, 237, 238, 239, 239, 240, 251, 255, 261, 267, 271, 277], "q = (1, 0, 1/2) ≡ (0, 1, 1/2)": [45, 45, 47, 47, 48, 48, 55, 55, 56, 56, 66, 66, 98, 98, 101, 101, 113, 113, 187, 187, 188, 188, 190, 190, 236, 236, 238, 238, 240, 240, 252, 252, 260, 260, 275, 275]}, "dispersion_cm-1": {"(ζ, 0, 0)": {"ζ = 0": [0, 0, 0, 38, 38, 49, 50, 56, 56, 71, 71, 75, 75, 113, 113, 116, 116, 121, 185, 186, 187, 188, 189, 192, 238, 238, 239, 240, 241, 243, 245, 249, 255, 256, 266, 278], "ζ = 1/2*": [29, 31, 46, 46, 49, 52, 53, 55, 56, 66, 73, 74, 82, 99, 100, 112, 114, 118, 186, 186, 187, 188, 190, 193, 236, 236, 239, 239, 241, 241, 250, 251, 257, 259, 267, 276], "ζ = 1": [31, 32, 38, 38, 48, 48, 52, 53, 56, 56, 71, 71, 80, 81, 114, 115, 118, 125, 185, 187, 188, 188, 190, 192, 236, 237, 239, 239, 241, 242, 247, 251, 261, 265, 271, 275]}, "(0, ζ, 0)": {"ζ = 0": [0, 0, 0, 38, 38, 49, 50, 56, 56, 71, 71, 75, 75, 113, 113, 116, 116, 121, 185, 186, 186, 188, 189, 193, 238, 238, 238, 240, 241, 243, 244, 252, 253, 258, 266, 278], "ζ = 1/2*": [17, 28, 42, 44, 44, 44, 52, 53, 55, 64, 66, 67, 69, 103, 115, 117, 117, 123, 185, 186, 187, 188, 190, 193, 237, 238, 238, 240, 241, 242, 247, 252, 258, 263, 265, 277], "ζ = 1": [31, 32, 38, 38, 48, 48, 52, 53, 56, 56, 71, 71, 80, 81, 114, 115, 118, 125, 185, 187, 188, 188, 190, 192, 236, 237, 239, 239, 241, 242, 247, 251, 261, 265, 271, 275]}, "(0, 0, ζ)": {"ζ = 0": [0, 0, 0, 38, 38, 49, 50, 56, 56, 71, 71, 75, 75, 113, 113, 116, 116, 121, 185, 186, 187, 187, 189, 193, 238, 238, 239, 239, 242, 243, 245, 248, 255, 257, 266, 277], "ζ = 1/4*": [17, 17, 36, 36, 44, 51, 51, 54, 56, 71, 71, 74, 75, 108, 113, 113, 116, 118, 185, 186, 187, 188, 189, 193, 237, 238, 239, 240, 242, 242, 245, 249, 257, 257, 268, 276], "ζ = 1/2": [30, 30, 30, 30, 51, 51, 53, 53, 72, 72, 74, 74, 82, 82, 113, 113, 117, 117, 185, 185, 188, 188, 191, 191, 237, 237, 239, 239, 242, 242, 246, 246, 258, 258, 272, 272]}}, "density_of_states": {"bin_width_cm-1": 20, "percent_of_modes": [0, 6, 20, 9, 3, 11, 1, 0, 0, 17, 0, 12, 14, 8]}, "mean_frequency_cm-1": 149, "mean_frequency_by_element_cm-1": {"Mg": 227, "Mn": 154, "Te": 95}, "debye_temperature_of_the_mean_frequency_K": 286, "widest_gap_cm-1": 60, "branch_groups": [{"branches": 18, "range_cm-1": [0, 125], "kinetic_energy_percent": {"Te": 83}}, {"branches": 6, "range_cm-1": [185, 194], "kinetic_energy_percent": {"Mn": 71, "Te": 28}}, {"branches": 12, "range_cm-1": [234, 279], "kinetic_energy_percent": {"Mg": 87, "Te": 11}}], "zero_point_energy_meV_per_atom": 27.7, "vibrational_free_energy_meV_per_atom": {"50 K": 26, "100 K": 20, "200 K": -5, "298 K": -40, "600 K": -193, "1000 K": -454}, "vibrational_entropy_J_per_K_mol_atoms": {"50 K": 7.3, "100 K": 16.5, "200 K": 30.2, "298 K": 39.4, "600 K": 56.3, "1000 K": 68.9}, "isochoric_heat_capacity_J_per_K_mol_atoms": {"50 K": 9.9, "100 K": 16.8, "200 K": 22.1, "298 K": 23.6, "600 K": 24.6, "1000 K": 24.8}, "isochoric_specific_heat_at_298_K_J_per_g_K": 0.291, "mean_on_site_force_constant_N_per_m": {"Mg": 80, "Mn": 89, "Te": 97}, "rms_displacement_along_one_axis_at_298_K_Å": {"Mg": 0.144, "Mn": 0.14, "Te": 0.132}, "rms_displacement_along_one_axis_at_0_K_Å": {"Mg": 0.064, "Mn": 0.053, "Te": 0.044}, "rms_displacement_by_axis_at_298_K_Å": {"Mg": {"a": 0.144, "b": 0.143, "c": 0.144}, "Mn": {"a": 0.14, "b": 0.139, "c": 0.141}, "Te": {"a": 0.132, "b": 0.131, "c": 0.132}}}, "structure": {"cell": {"a": 7.832, "b": 13.558, "c": 7.817, "beta": 109.44}, "sites": [["Mg", "4a", 0, 0.0835, 0], ["Mg", "4a", -0.0004, 0.2514, 0.4998], ["Mn", "4a", 0.4997, 0.0822, 0.5], ["Te", "4a", 0.1217, 0.4197, 0.3702], ["Te", "4a", 0.1229, 0.2532, 0.8773], ["Te", "4a", 0.13, 0.0839, 0.3776]], "relaxed_in": "r²SCAN+rVV10", "starting_structure": "a calculated one from the Alexandria database"}, "ground_state": {"method": "r²SCAN+rVV10", "program": "dft", "energy_above_hull_meV_per_atom": 16, "magnetic_order": "antiferromagnetic"}, "notes_on_the_results": {"notes": ["For the interpolation, each force constant, apart from the dipoles' part, which is summed by Ewald's method, is shared among its pair's periodic images, with weights that fall as the seventh power of their distance, and the shares are then adjusted to meet Born and Huang's conditions of rotational invariance and zero stress. That leaves the modes at the superlattice's own wavevectors as they were calculated.", "The zone's boundary is listed only where a wave doubles the cell. The softest mode there has 78% of its kinetic energy on Te and 12% on Mn.", "The forces are those of its calculated antiferromagnetic order at 0 K.", "The dispersion's lines are in the reciprocal axes of the conventional cell, and run from Γ up to the wave that doubles the primitive cell. A point with * is interpolated, which is least sure for the lowest branches, and can make a real mode imaginary, or an imaginary one real. At ζ = 0 the longitudinal modes have their shift for that direction. The moments make some equivalent directions unlike. Each line is only one of those, and its indices don't say which.", "The remaining notes are on the crystal's structure and ground state.", "The ground state's band edges weren't searched for again with spin–orbit coupling, so its gap with that may be too wide."]}, "run_times": {"this_property": ["r²SCAN+rVV10 single point, 325 runs (spin-polarised): from 18 s (24 atoms, 32 k-points) to 4.0 min (48 atoms, 16 k-points) on 16 vCPUs, summing to 6.6 h.", "PBEsol+U single point, 2 runs (24 atoms, spin-polarised): 11 s (18 k-points) and 50 s (75 k-points) on 16 vCPUs.", "PBEsol+U relaxation (24 atoms, 18 k-points, spin-polarised, 5 steps): 29 s on 16 vCPUs (Intel Xeon).", "PBEsol+U single point with band energies, 2 runs (24 atoms, 75 k-points, spin-polarised): 57 s (bands at 15 k-points) and 1.8 min (bands at 64 k-points) on 16 vCPUs (Intel Xeon).", "PBEsol+U DFPT permittivity and Born charges with their ground state (24 atoms, 24 k-points, further k-points of its own for the field's response, spin-polarised): 7.9 min on 16 vCPUs (Intel Xeon).", "phonopy, phonon spectrum and thermal properties from given force constants (12 atoms): 3 s on 4 vCPUs (AMD EPYC).", "phonopy, phonon spectrum and thermal properties from given force constants (12 atoms): 14 s on 1 vCPU (Intel Xeon).", "phonopy, phonon density of states from given force constants (12 atoms): 5 s on 1 vCPU (Intel Xeon).", "phonopy, phonon dispersion from given force constants (12 atoms): 1 s on 1 vCPU (Intel Xeon).", "Together these used 108 vCPU-hours."]}}